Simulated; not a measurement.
{"formula": "Co6Ga5Ge", "space_group": "Cmmm", "property": "magnetic ground state among collinear orders", "method": {"name": "r²SCAN", "program": "dft", "known_error": "On metals of V to Ni other than oxides and halides in our tests, it told rightly whether a magnet has a net moment or is an antiferromagnet in 82 of 96, made strong magnets' net moments 14% too large on average, and gave moments to 13 of 22 that have no magnetic order. Its competing phases and elements may have used one too. Put on one zero, their energies agreed within 0.13 meV per atom in nine of ten, but about one magnetic run in fifty ended in another state."}, "notes": ["The moments are spins alone, and a site's is that within a sphere whose radius is about 0.4 of its atom's shortest bond.", "A label such as Co1 counts that element's sites, in the structure's order.", "r²SCAN puts the magnetic metals Cr, Fe and Co too low in energy beside many of their compounds, so one that has been made can seem unstable, most of all where that element is among its competing phases.", "r²SCAN can give a metal moments that are too large, or that the real one lacks, and can choose the wrong order."], "caution": "Some of these results are doubtful; see the notes after them.", "values": {"magnetic_order": "antiferromagnetic", "kind_of_order_is_decided_in_this_method": true, "net_moment_μB_per_formula_unit": 0.0, "site_moments_μB": {"Co1": [0.78, -0.78], "Co2": [0.82, -0.82]}, "list_of_orders": [{"order": "the ground state's order (spins opposed in none of the Co1–Co1 pairs at 2.77 Å, half of the Co1–Co2 pairs at 2.83 Å, none of the Co2–Co2 pairs at 2.88 Å, half at 2.91 Å and 2/3 of the Co1–Co2 pairs at 4.07 Å)", "energy_meV_per_magnetic_atom": -13.5}, {"order": "spins opposed in all of the Co1–Co1 pairs at 2.77 Å, none of the Co1–Co2 pairs at 2.83 Å, all of the Co2–Co2 pairs at 2.88 Å, none at 2.91 Å and 2/3 of the Co1–Co2 pairs at 4.07 Å", "energy_meV_per_magnetic_atom": -10.9}, {"order": "parallel spins", "energy_meV_per_magnetic_atom": 0}]}, "structure": {"cell": {"a": 4.02, "b": 12.071, "c": 5.783}, "sites": [["Co", "4k", 0, 0, 0.2574], ["Co", "8n", 0, 0.3363, 0.2515], ["Ga", "2b", 0.5, 0, 0], ["Ga", "4i", 0, 0.1667, 0], ["Ga", "4j", 0, 0.1702, 0.5], ["Ge", "2c", 0.5, 0, 0.5]], "relaxed_in": "r²SCAN", "starting_structure": "a calculated one from the Alexandria database"}, "ground_state": {"method": "r²SCAN", "program": "dft", "energy_above_hull_meV_per_atom": 24}, "notes_on_the_results": {"notes": ["By their coarse meshes of k-points, the list's energies can be several meV off.", "Spins are opposed in half of the Co1–Co2 pairs at 2.82 Å and in none of the Co2–Co2 pairs at 2.87 Å. The spins form alternating (110) layers, 1.3 Å apart.", "This is the lowest state found from 35 collinear starts. The list's distances and energies, per Co, are from rougher runs with fewer k-points, on the structure relaxed from parallel spins. With the two compared states relaxed and with the full k-points, this state lies 21 meV per Co below parallel spins. The list leaves out further states, from +6.6 up.", "In its magnetic order, a distortion strains the crystal by up to 1.7%, which is averaged out in the structure that is given."]}}